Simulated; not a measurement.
{"formula": "TaRuRhIr", "space_group": "Pmmm", "property": "electric field gradients and quadrupole couplings", "method": {"name": "r²SCAN", "program": "dft", "known_error": "These runs use's own PAW data, which differ from the ground state's."}, "notes": ["The gradients are for atoms at rest. Vzz is the tensor's principal value of largest size. A coupling is the size of eQVzz/h, for the isotope's tabulated quadrupole moment Q (Stone, IAEA, INDC(NDS)-0833, 2021).", "Spin–orbit coupling is left out, which can move the gradients at and beside Ta and Ir. In our tests it moved some heavy elements' by next to nothing, and Bi's in Bi₂Se₃ by over half."], "caution": "Some of these results are doubtful; see the notes after them.", "values": {"sites": {"Ta": {"Vzz_1e21_V_per_m2": 2.8, "asymmetry": 1.0, "isotope": "181Ta", "quadrupole_coupling_size_MHz": 214, "highest_NQR_line_MHz": 41.0}, "Ru": {"Vzz_1e21_V_per_m2": -1.01, "asymmetry": 0.95, "isotope": "101Ru", "quadrupole_coupling_size_MHz": 11.2, "highest_NQR_line_MHz": 2.99}, "Rh": {"Vzz_1e21_V_per_m2": -1.7, "asymmetry": 0.32}, "Ir": {"Vzz_1e21_V_per_m2": -2.65, "asymmetry": 0.44, "Vzz_axis": "along b", "isotope": "191Ir", "quadrupole_coupling_size_MHz": 52.4, "highest_NQR_line_MHz": 27.0}}}, "structure": {"cell": {"a": 3.872, "b": 3.865, "c": 3.892}, "sites": [["Ta", "1a", 0, 0, 0], ["Ru", "1f", 0.5, 0.5, 0], ["Rh", "1g", 0, 0.5, 0.5], ["Ir", "1d", 0.5, 0, 0.5]], "relaxed_in": "r²SCAN", "starting_structure": "a calculated one from the Alexandria database"}, "ground_state": {"method": "r²SCAN", "program": "dft", "energy_above_hull_meV_per_atom": 5, "magnetic_order": "none"}, "notes_on_the_results": {"notes": ["By Löwdin's projections in the DFT code, Ir's d orbitals hold 7.87 electrons, and dxy + dx²−y² − (dxz + dyz)/2 − dz² is +0.02, with z along the axis of Vzz. These counts move charge from anions to cations, so they compare only between sites with like neighbours, and to about 0.03 electron. A positive imbalance makes Vzz more positive, but uneven p orbitals, which aren't counted, often outweigh it.", "The gradient at Ir is less sure than the known error says.", "At Ta, Ru and Rh, a coarser mesh of k-points may change the gradient by up to a quarter, or by 0.04 × 10²¹ V/m² where it is small.", "Where the asymmetry is near 1, Vzz's sign and axis say little."]}, "run_times": {"this_property": ["r²SCAN single point with electric field gradients (4 atoms, 17,424 k-points): 3.0 min on 4 vCPUs (Intel Xeon).", "r²SCAN single point with electric field gradients on a coarser k-mesh as a check (4 atoms, 6,750 k-points): 69 s on 4 vCPUs (Intel Xeon).", "r²SCAN single point (4 atoms, 3,456 k-points): 36 s on 4 vCPUs (AMD EPYC).", "Together these used 19 vCPU-minutes."]}}